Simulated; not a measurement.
{"formula": "MgZrAu", "space_group": "P-62m", "property": "plasma frequency and Fermi velocity", "method": {"name": "r²SCAN", "program": "The DFT code and BoltzTraP2 26.3.1", "known_error": "In our tests on 28 metals, its plasma frequencies missed the measured ones by 13% in the median and were mostly too high, most of all in the magnets Fe and FeSn, at 1.7 and 2.6 times the measured."}, "notes": ["BoltzTraP2 interpolated the bands from 252 irreducible k-points. The sums over the Fermi surface are at 300 K, without spin–orbit coupling. The plasma frequency is Drude's, unscreened. All electrons are taken to have one mean free path λ, which isn't calculated. Correlations that make electrons heavier are left out."], "caution": "The crystal's structure or ground state is in some doubt; see the notes after the results.", "structure": {"cell": {"a": 6.947, "c": 4.272}, "sites": [["Mg", "3f", 0.247, 0, 0], ["Zr", "3g", 0.5828, 0, 0.5], ["Au", "1b", 0, 0, 0.5], ["Au", "2c", "1/3", "2/3", 0]], "relaxed_in": "r²SCAN", "starting_structure": "a calculated one from the Open Quantum Materials Database"}, "values": {"plasma_frequency_eV": 3.03, "rms_fermi_velocity_1e5_m_per_s": 2.79, "resistivity_times_mean_free_path_1e-16_ohm_m2": 18.0, "lowest_plasma_frequency_eV": 2.06, "highest_plasma_frequency_eV": 4.37, "resistivity_times_mean_free_path_along_best_axis_1e-16_ohm_m2": 10.3, "resistivity_times_mean_free_path_along_worst_axis_1e-16_ohm_m2": 28.6}, "ground_state": {"method": "r²SCAN", "program": "dft", "energy_above_hull_meV_per_atom": 34, "magnetic_order": "none"}, "notes_on_the_results": {"notes": ["The plasma frequency is 2.06 eV in the ab plane and 4.37 along c, with a root mean square of 3.03. On their own k-mesh, these sums have 0.90 states per eV and atom at the Fermi level.", "The resistivity times λ is 28.6 × 10⁻¹⁶ Ω m² in the ab plane and 10.3 along c, with a harmonic mean of 18.0.", "The remaining notes are on the crystal's structure and ground state.", "The crystal's relaxation moved far from the starting structure.", "The crystal lies 34 meV per atom above another structure of this formula, one built by analogy with a form of ScMgAu, in space group P6_3/mmc."]}, "run_times": {"this_property": ["r²SCAN single point with band energies, 2 runs (9 atoms, 324 k-points): 20 s (bands at 48 k-points) and 28 s (bands at 112 k-points) on 4 vCPUs (AMD EPYC).", "r²SCAN single point with band energies, 3 runs (9 atoms, 324 k-points): from 11 s (bands at 252 k-points) to 19 s (bands at 320 k-points) on 16 vCPUs (AMD EPYC), summing to 46 s.", "BoltzTraP2, band interpolation and Boltzmann transport, 3 runs (9 atoms, 6 bands): from 4 s (48 irreducible k-points) to 4 s (252 irreducible k-points) on 4 vCPUs (Intel Xeon), summing to 12 s.", "Together these used 16 vCPU-minutes."]}}